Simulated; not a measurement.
{"formula": "Rb2Te", "space_group": "Fm-3m", "property": "Bader charges", "method": {"name": "r²SCAN+rVV10, with Bader's analysis of the density", "program": "our DFT code", "known_error": "In our tests on over 100 crystals, our DFT code's and VASP's mean charges of an element differed by 0.01 e in the median, and by about 0.3 e at most, in perchlorates, where our DFT code's match a calculation with all the electrons."}, "notes": ["A Bader charge is not an oxidation state: in a salt it's usually smaller, and in an alloy it also counts how the atoms share the space.", "Our own script averages the atoms' charges, and gives any maximum of the density on a bond between two like atoms of a non-metal or metalloid to those atoms.", "The values leave out spin–orbit coupling.", "The remaining notes are on the crystal's structure and ground state.", "A real form can lie above another if it is made at high pressure or temperature. DFT can also misrank two forms, as r²SCAN puts rutile above anatase, and hcp Co above bcc.", "The gap in r²SCAN+rVV10 is typically 20 to 30% too narrow, by our tests.", "With spin–orbit coupling a gap in r²SCAN+rVV10 is usually too narrow, so it needn't be nearer the real one than the gap without."], "caution": "The crystal's structure or ground state is in some doubt; see the notes after the results.", "structure": {"cell": {"a": 8.476}, "sites": [["Rb", "8c", 0.25, 0.25, 0.25], ["Te", "4a", 0, 0, 0]], "relaxed_in": "r²SCAN+rVV10", "starting_structure": "a calculated one from the Materials Project"}, "values": {"mean_charges_e": {"Rb": 0.76, "Te": -1.52}, "mean_basin_volumes_Å3": {"Rb": 33.3, "Te": 69.8}}, "ground_state": {"method": "r²SCAN+rVV10", "program": "our DFT code", "energy_above_hull_meV_per_atom": 8, "magnetic_order": "none"}, "notes_on_the_results": {"notes": ["The basins leave out 10% of the cell, where the density is under 0.001 electrons per bohr³.", "The remaining notes are on the crystal's structure and ground state.", "The crystal lies 8 meV per atom above another structure of this formula, one from the Materials Project in space group Pnma."]}, "run_times": {"this_property": ["Our DFT code, r²SCAN+rVV10 single point with Bader charges (3 atoms, 7×7×7 k-mesh): 7 s on 4 vCPUs (AMD EPYC)."]}}